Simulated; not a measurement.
{"formula": "Mg3InSn4", "space_group": "P4/mmm", "property": "orbital make-up of the electronic states", "method": {"name": "r²SCAN, with Löwdin's projections of the states", "program": "our DFT code", "known_error": "In our tests on 61 crystals, our DFT code and VASP agreed within 0.05 eV on a centre and 1 point on a share nine times in ten, but another choice of orbitals often changes a share by 10 to 60% of itself, and typically moves a centre by 0.1 eV, or by 0.3 for an early metal's d and 0.7 for a metal's p."}, "notes": ["Our DFT code projects the states on free atoms' orbitals, made orthogonal by Löwdin's method, and our own script averages over energy, so counts and shares are approximate.", "A shell's centre is the mean energy of the middle 80% of its filled states, over all its element's atoms, and its marks are the means around their 10% and 90% points. Its count includes its share of the bonds, so a formally empty shell has one too.", "Energies are from the Fermi level, and states are counted down to −17 eV. A shell may have gaps between its marks, so its centre is a mean and needn't be a level. Weight in a distant band can pull a mark far out, and the centre too.", "Densities of states are of both spins, and are converged to about 5%, except beside narrow peaks and in dips. Those at the Fermi level are averaged over about 0.1 eV, so beside a steep edge they take in its tail.", "The rest of the states lies in shells that aren't named, such as most elements' outer s, or in no orbital, as between the atoms. Most metals' empty p shells aren't projected on, so their neighbours' counts and shares take in part of that weight.", "These states are calculated without spin–orbit coupling, which would split In 5p and Sn 5p.", "The remaining notes are on the crystal's structure and ground state.", "r²SCAN puts grey tin, the reference for Sn, about 0.1 eV per atom too far below white tin, the metal (against the real difference in Mehl et al., arXiv:2010.07168). So a metal's formation energy can be about 0.1 eV too high for each Sn atom, as our fit to measured intermetallics also finds, with a wide scatter. That changes its energy above the hull only where elemental Sn is a competing phase."], "values": {"filled_shells": {"In 5s": {"electrons_per_atom": 1.5, "centre_eV": -4.53, "lower_mark_eV": -8.9, "upper_mark_eV": -0.7}, "In 5p": {"electrons_per_atom": 1.9, "centre_eV": -4.26, "lower_mark_eV": -9.1, "upper_mark_eV": -0.9}, "Sn 5s": {"electrons_per_atom": 1.7, "centre_eV": -6.98, "lower_mark_eV": -9.8, "upper_mark_eV": -2.1}, "Sn 5p": {"electrons_per_atom": 3.0, "centre_eV": -3.07, "lower_mark_eV": -7.1, "upper_mark_eV": -0.7}}, "states_at_the_fermi_level_per_eV_per_atom": 0.45, "mean_states_per_eV_per_atom_in_ranges_from_the_fermi_level": {"−1.5 to 0 eV": 0.4, "−0.3 to 0 eV": 0.4, "0 to 0.3 eV": 0.42, "0 to 1.5 eV": 0.45}, "shares_at_the_fermi_level_percent": {"Sn 5p": 59, "Sn 5s": 9, "In 5p": 7, "In 5s": 6, "the rest": 20}, "states_at_the_fermi_level_per_eV_per_atom_of_its_element": {"In 5s": 0.2, "In 5p": 0.25, "Sn 5s": 0.079, "Sn 5p": 0.53}}, "structure": {"cell": {"a": 4.721, "c": 8.755}, "sites": [["Mg", "1a", 0, 0, 0], ["Mg", "1b", 0, 0, 0.5], ["Mg", "1c", 0.5, 0.5, 0], ["In", "1d", 0.5, 0.5, 0.5], ["Sn", "4i", 0, 0.5, 0.2394]], "relaxed_in": "r²SCAN", "starting_structure": "a calculated one from the Alexandria database"}, "ground_state": {"method": "r²SCAN", "program": "our DFT code", "energy_above_hull_meV_per_atom": 127, "magnetic_order": "none"}, "notes_on_the_results": {"notes": ["Within 1.5 eV of the Fermi level the density of states, per eV and atom and averaged over about 0.1 eV, is highest (0.50) at +0.80 eV. Within 1.5 eV of the Fermi level it is lowest (0.34) at −0.45 eV."]}, "run_times": {"this_property": ["Our DFT code, r²SCAN single point with density of states (8 atoms, 256 k-points, 1,568-point k-mesh for the density of states): 14 s on 16 vCPUs (AMD EPYC)."]}}